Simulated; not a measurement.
{"material": "Sn on ZnO(000-1)", "family": "contacts to zinc oxide and gallium oxide", "design": {"semiconductor": "ZnO", "face": "(000-1)", "contact": "Sn"}, "name": "Sn on ZnO(000-1)", "semiconductor": "ZnO", "semiconductor_face": "(000-1)", "contact": "Sn", "contact_structure": "white tin", "contact_space_group": "I4_1/amd", "spin": "none, so any magnetic order is left out", "terminating_element": null, "segregated_element": null, "method": "Periodic cells of alternating semiconductor and contact, each with two interfaces and its own orientation of the contact, which takes the strain. The learned potential PET-MAD chose each cell's endings and arrangement. Our DFT code then relaxed all but the semiconductor's middle in r²SCAN (PAW, 480 eV). A barrier joins r²SCAN's Fermi level to the bulk's HSE06 band edges through the electrostatic potential in that middle, with spin–orbit coupling in the valence edge. It is the named face's, and the interface energy is the mean of that face's and the opposite one's. The interface energy is against the bulk semiconductor and the strained contact, whose strain energy is the learned potential's, at the chemical potentials given, which are in the middle of any range that is left free, and against the pure element for any added atoms. That with no reservoir has each cell at the potentials that favour it least, of those that the two crystals allow. A relaxation has settled once its forces are under 0.12 eV/Å and the next step promises under 0.03 eV, or once they are under 0.35 eV/Å and two steps have gained under 0.03 eV.", "check_against_measurements": {"summary": "This method failed its comparison with measurements on such contacts. Against published electron barriers of 28 contacts on ZnO and β-Ga₂O₃, it was 0.57 eV off (root mean square), and 0.28 eV too low on average. The difference between two contacts was 0.75 eV off, which is worse than the 0.25 eV of predicting none, as it makes barriers vary with the metal far more than measured ones do. Compounds and interface energies are unchecked. That comparison came before the search was made to favour stoichiometric faces, and a rerun of most of its cases was still worse than predicting none. The calculated gaps of ZnO and β-Ga₂O₃ are only 2.50 and 4.19 eV, against a measured 3.35 (as quoted in Allen's thesis, University of Canterbury, 2008) and 4.88 (as quoted by Mock et al., Physical Review B 96, 245205, 2017), so hole barriers are probably too low. So these values are this method's, and aren't known to be a real contact's.", "properties": {}}, "notes": ["on this polar face the barrier is rough, as the potential's slope in the semiconductor's middle is followed in a straight line to the face", "every interface is clean and at 0 K; the search lets the outer 3 to 4 Å of each crystal mix, which for a reactive metal can take up most or all of the contact, as that may be only 11 Å thick", "the search is short and can miss the lowest arrangement, and the barriers have no image lowering or band bending", "the k-mesh is shifted to leave out the zone's centre, so states at a band's very edge aren't sampled; a negative barrier means that the Fermi level lies in the band, and its size is rough", "VASP supplied the band edges' small steps from the k-mesh to the true extrema, and the spin–orbit shift", "in choosing the cells, any more or less O than a stoichiometric face has was priced at whichever end of the semiconductor's range of chemical potentials favours it least", "the search could add or remove outer atoms, so the element that meets the contact needn't be the one that usually ends this face"], "caution": "Some of these results are doubtful; see the notes after them.", "electron_barrier_eV": -0.1, "hole_barrier_eV": 2.6, "hse06_band_gap_eV": 2.5, "interface_energy_J_per_m2": 0.7, "interface_energy_with_no_reservoir_J_per_m2": 0.7, "values_are": "means over the cells", "cells_without_a_result": 0, "barrier_standard_error_eV": 0.19, "barrier_standard_error_is": "from the 0.27 eV by which such a contact's cells usually scatter", "chemical_potentials_against_the_elements_eV": {"Zn": -1.64, "O": -1.64, "Sn": 0.0}, "cells": [{"contact_face": "(100)", "contact_strains_percent": [1.7, -4.7], "area_angstrom2": 36.3, "formula": "O36Sn20Zn36", "electron_barrier_eV": -0.12, "hole_barrier_eV": 2.62, "interface_energy_J_per_m2": 0.58, "rough_electron_barrier_at_the_opposite_face_eV": 0.17, "k_mesh": [6, 6, 1], "largest_force_eV_per_angstrom": 0.099, "relaxation_settled": true, "thickest_mixed_layer_angstrom": 0.0, "contact_atoms": 20, "contact_atoms_over_3.6_angstrom_from_the_semiconductors": 12, "structure_from_the_learned_potential": {"lattice_angstrom": [[6.478, 0.0, 0.0], [3.239, 5.61, 0.0], [-3.242, -1.898, 38.618]], "species": ["Sn", "Sn", "Sn", "Sn", "Zn", "Zn", "Zn", "Zn", "O", "O", "O", "O", "Zn", "Zn", "Zn", "Zn", "O", "O", "O", "O", "Zn", "Zn", "Zn", "Zn", "O", "O", "O", "O", "Zn", "Zn", "Zn", "Zn", "O", "O", "O", "O", "Zn", "Zn", "Zn", "Zn", "O", "O", "O", "O", "Zn", "Zn", "Zn", "Zn", "O", "O", "O", "O", "Zn", "Zn", "Zn", "Zn", "O", "O", "O", "O", "Zn", "Zn", "Zn", "Zn", "O", "O", "O", "O", "Zn", "Zn", "Zn", "Zn", "O", "O", "O", "O", "Sn", "Sn", "Sn", "Sn", "Sn", "Sn", "Sn", "Sn", "Sn", "Sn", "Sn", "Sn", "Sn", "Sn", "Sn", "Sn"], "cartesian_positions_angstrom": [[1.606, 2.836, -13.453], [3.299, 0.025, -13.452], [4.841, 2.832, -13.453], [0.063, 0.031, -13.452], [9.718, 5.62, -10.748], [8.099, 2.815, -10.747], [4.861, 2.815, -10.747], [6.48, 5.62, -10.748], [4.862, 0.946, -10.112], [1.623, 0.947, -10.112], [3.241, 3.751, -10.112], [6.48, 3.751, -10.112], [4.86, 0.942, -8.112], [3.241, 3.747, -8.112], [1.622, 0.942, -8.112], [6.479, 3.747, -8.112], [3.241, 0.008, -7.517], [8.099, 2.813, -7.517], [4.86, 2.813, -7.517], [6.48, 0.008, -7.517], [0.0, 0.003, -5.523], [1.62, 2.808, -5.523], [3.239, 0.003, -5.523], [4.859, 2.808, -5.523], [4.859, 0.939, -4.915], [6.478, 3.744, -4.915], [1.62, 0.939, -4.915], [3.239, 3.744, -4.915], [4.858, 0.935, -2.929], [6.478, 3.74, -2.929], [1.619, 0.935, -2.929], [3.239, 3.74, -2.929], [0.0, 0.0, -2.296], [1.619, 2.805, -2.296], [3.239, 0.0, -2.296], [4.858, 2.805, -2.296], [0.0, 0.0, -0.316], [1.619, 2.805, -0.316], [3.239, 0.0, -0.316], [4.858, 2.805, -0.316], [4.858, 0.935, 0.316], [6.478, 3.74, 0.316], [1.619, 0.935, 0.316], [3.239, 3.74, 0.316], [4.858, 0.935, 2.296], [6.478, 3.74, 2.296], [1.619, 0.935, 2.296], [3.239, 3.74, 2.296], [0.0, 0.0, 2.929], [1.619, 2.805, 2.929], [3.239, 0.0, 2.929], [4.858, 2.805, 2.929], [-0.002, -0.004, 4.892], [1.618, 2.8, 4.892], [3.237, -0.004, 4.892], [4.856, 2.8, 4.892], [4.856, 0.931, 5.546], [6.476, 3.736, 5.546], [1.618, 0.931, 5.546], [3.237, 3.736, 5.546], [4.855, 0.927, 7.503], [3.236, 3.732, 7.503], [1.616, 0.927, 7.503], [6.475, 3.732, 7.503], [1.617, 2.797, 8.165], [3.236, 5.602, 8.165], [4.856, 2.798, 8.165], [6.474, 5.602, 8.165], [1.618, 2.792, 10.119], [3.234, 5.596, 10.119], [4.857, 2.792, 10.119], [6.472, 5.596, 10.119], [1.614, 0.922, 10.784], [3.238, 3.727, 10.784], [4.853, 0.922, 10.783], [6.477, 3.727, 10.784], [3.259, 3.723, 12.998], [1.601, 0.918, 12.998], [6.498, 3.723, 12.998], [4.839, 0.919, 12.998], [4.977, 0.936, 16.19], [1.739, 0.937, 16.19], [6.378, 3.743, 16.19], [3.14, 3.743, 16.19], [3.364, 3.738, 19.179], [6.603, 3.739, 19.179], [1.512, 0.935, 19.179], [4.751, 0.936, 19.179], [4.956, 0.934, 22.219], [1.719, 0.936, 22.219], [6.4, 3.74, 22.22], [3.163, 3.744, 22.22]]}, "structure_relaxed_in_r2scan": {"lattice_angstrom": [[6.478, 0.0, 0.0], [3.239, 5.61, 0.0], [-3.251, -1.892, 38.566]], "species": ["Sn", "Sn", "Sn", "Sn", "Zn", "Zn", "Zn", "Zn", "O", "O", "O", "O", "Zn", "Zn", "Zn", "Zn", "O", "O", "O", "O", "Zn", "Zn", "Zn", "Zn", "O", "O", "O", "O", "Zn", "Zn", "Zn", "Zn", "O", "O", "O", "O", "Zn", "Zn", "Zn", "Zn", "O", "O", "O", "O", "Zn", "Zn", "Zn", "Zn", "O", "O", "O", "O", "Zn", "Zn", "Zn", "Zn", "O", "O", "O", "O", "Zn", "Zn", "Zn", "Zn", "O", "O", "O", "O", "Zn", "Zn", "Zn", "Zn", "O", "O", "O", "O", "Sn", "Sn", "Sn", "Sn", "Sn", "Sn", "Sn", "Sn", "Sn", "Sn", "Sn", "Sn", "Sn", "Sn", "Sn", "Sn"], "cartesian_positions_angstrom": [[1.542, 2.874, -13.501], [3.353, -0.029, -13.5], [4.778, 2.874, -13.501], [0.113, -0.022, -13.5], [9.718, 5.628, -10.78], [8.11, 2.816, -10.78], [4.871, 2.816, -10.78], [6.48, 5.628, -10.78], [4.861, 0.948, -10.118], [1.622, 0.948, -10.118], [3.246, 3.753, -10.122], [6.484, 3.753, -10.122], [4.858, 0.942, -8.136], [3.239, 3.747, -8.14], [1.619, 0.942, -8.136], [6.478, 3.747, -8.14], [3.239, 0.007, -7.512], [8.098, 2.813, -7.512], [4.859, 2.813, -7.512], [6.478, 0.007, -7.512], [0.003, 0.005, -5.533], [1.622, 2.81, -5.534], [3.241, 0.005, -5.533], [4.861, 2.81, -5.534], [4.86, 0.94, -4.906], [6.48, 3.745, -4.906], [1.622, 0.94, -4.906], [3.241, 3.745, -4.906], [4.858, 0.935, -2.929], [6.478, 3.74, -2.929], [1.619, 0.935, -2.929], [3.239, 3.74, -2.929], [0.0, 0.0, -2.296], [1.619, 2.805, -2.296], [3.239, 0.0, -2.296], [4.858, 2.805, -2.296], [0.0, 0.0, -0.316], [1.619, 2.805, -0.316], [3.239, 0.0, -0.316], [4.858, 2.805, -0.316], [4.858, 0.935, 0.316], [6.478, 3.74, 0.316], [1.619, 0.935, 0.316], [3.239, 3.74, 0.316], [4.858, 0.935, 2.296], [6.478, 3.74, 2.296], [1.619, 0.935, 2.296], [3.239, 3.74, 2.296], [0.0, 0.0, 2.929], [1.619, 2.805, 2.929], [3.239, 0.0, 2.929], [4.858, 2.805, 2.929], [-0.0, -0.002, 4.906], [1.621, 2.803, 4.906], [3.239, -0.002, 4.906], [4.859, 2.803, 4.906], [4.858, 0.932, 5.54], [6.478, 3.738, 5.54], [1.619, 0.932, 5.541], [3.239, 3.738, 5.54], [4.853, 0.928, 7.516], [3.239, 3.735, 7.515], [1.614, 0.928, 7.516], [6.478, 3.735, 7.515], [1.62, 2.8, 8.151], [3.234, 5.604, 8.155], [4.859, 2.8, 8.151], [6.473, 5.604, 8.155], [1.628, 2.798, 10.122], [3.227, 5.602, 10.127], [4.867, 2.798, 10.122], [6.466, 5.602, 10.127], [1.608, 0.929, 10.772], [3.248, 3.732, 10.772], [4.846, 0.929, 10.772], [6.486, 3.732, 10.772], [3.308, 3.715, 13.018], [1.545, 0.94, 13.018], [6.548, 3.717, 13.018], [4.784, 0.943, 13.018], [4.978, 0.916, 16.147], [1.737, 0.922, 16.147], [6.375, 3.761, 16.148], [3.139, 3.759, 16.148], [3.373, 3.722, 19.149], [6.613, 3.725, 19.148], [1.494, 0.953, 19.149], [4.734, 0.955, 19.148], [4.958, 0.906, 22.156], [1.721, 0.906, 22.156], [6.389, 3.77, 22.156], [3.149, 3.776, 22.156]]}}, {"contact_face": "(211)", "contact_strains_percent": [5.6, -5.0], "area_angstrom2": 54.5, "formula": "O54Sn26Zn54", "electron_barrier_eV": -0.09, "hole_barrier_eV": 2.59, "interface_energy_J_per_m2": 0.82, "rough_electron_barrier_at_the_opposite_face_eV": -0.07, "k_mesh": [4, 4, 1], "largest_force_eV_per_angstrom": 0.074, "relaxation_settled": true, "thickest_mixed_layer_angstrom": 2.1, "contact_atoms": 26, "contact_atoms_over_3.6_angstrom_from_the_semiconductors": 14, "structure_from_the_learned_potential": {"lattice_angstrom": [[-3.239, 5.61, 0.0], [-6.478, -5.61, 0.0], [-5.446, -1.535, 37.247]], "species": ["Sn", "Sn", "Sn", "Sn", "Sn", "Zn", "Sn", "Zn", "O", "Zn", "O", "O", "O", "O", "O", "Zn", "Zn", "Zn", "Zn", "Zn", "O", "O", "O", "Zn", "Zn", "Zn", "O", "O", "O", "Zn", "Zn", "Zn", "Zn", "Zn", "Zn", "Zn", "O", "O", "O", "O", "O", "O", "Zn", "Zn", "Zn", "Zn", "Zn", "Zn", "O", "O", "O", "O", "O", "O", "Zn", "Zn", "Zn", "Zn", "Zn", "Zn", "O", "O", "O", "O", "O", "O", "Zn", "Zn", "Zn", "Zn", "Zn", "Zn", "O", "O", "O", "O", "O", "O", "Zn", "Zn", "Zn", "Zn", "Zn", "Zn", "O", "O", "O", "O", "O", "O", "Zn", "Zn", "Zn", "Zn", "Zn", "Zn", "O", "O", "O", "O", "O", "O", "Zn", "Zn", "Zn", "Zn", "Zn", "Zn", "O", "O", "O", "O", "O", "O", "Sn", "Sn", "Sn", "Sn", "Sn", "Sn", "Sn", "Sn", "Sn", "Sn", "Sn", "Sn", "Sn", "Sn", "Sn", "Sn", "Sn", "Sn", "Sn", "Sn"], "cartesian_positions_angstrom": [[-8.208, -2.657, -13.592], [-4.53, 2.167, -14.746], [-3.253, 5.452, -13.468], [-5.198, -1.009, -13.142], [-7.041, 1.728, -13.199], [-2.8, 0.366, -13.392], [-4.821, 2.851, -11.179], [-6.482, -0.003, -10.786], [-1.644, 0.938, -10.137], [-4.854, -2.795, -10.746], [-8.086, 0.937, -10.1], [-3.197, -1.856, -10.095], [-6.478, -1.874, -10.12], [-3.227, 3.745, -10.097], [-4.855, 0.996, -10.109], [0.004, 0.045, -10.769], [-1.588, 2.791, -10.84], [-3.256, 0.01, -10.862], [-8.094, 0.935, -8.097], [-6.479, -1.869, -8.109], [-3.239, 0.013, -7.518], [-0.008, 0.01, -7.524], [-1.617, 2.807, -7.517], [-4.853, 0.956, -8.096], [-3.224, -1.859, -8.082], [-3.236, 3.744, -8.086], [-4.852, -2.797, -7.525], [-6.466, 0.005, -7.524], [-4.852, 2.816, -7.495], [-1.626, 0.944, -8.135], [-6.476, 0.002, -5.52], [-4.857, 2.808, -5.501], [-4.857, -2.802, -5.521], [-3.238, 0.006, -5.519], [-8.094, -2.804, -5.519], [-0.002, 0.007, -5.522], [-8.096, 0.94, -4.922], [-3.241, -1.865, -4.918], [-6.474, -1.867, -4.92], [-4.859, 0.937, -4.916], [-3.234, 3.747, -4.919], [-1.618, 0.94, -4.917], [-8.097, 0.935, -2.929], [-3.239, -1.87, -2.929], [-6.478, -1.87, -2.929], [-4.858, 0.935, -2.929], [-3.239, 3.74, -2.929], [-1.619, 0.935, -2.929], [-6.478, 0.0, -2.296], [-4.858, 2.805, -2.296], [-4.858, -2.805, -2.296], [-3.239, 0.0, -2.296], [-8.097, -2.805, -2.296], [0.0, 0.0, -2.296], [-6.478, 0.0, -0.316], [-4.858, 2.805, -0.316], [-4.858, -2.805, -0.316], [-3.239, 0.0, -0.316], [-8.097, -2.805, -0.316], [0.0, 0.0, -0.316], [-8.097, 0.935, 0.316], [-3.239, -1.87, 0.316], [-6.478, -1.87, 0.316], [-4.858, 0.935, 0.316], [-3.239, 3.74, 0.316], [-1.619, 0.935, 0.316], [-8.097, 0.935, 2.296], [-3.239, -1.87, 2.296], [-6.478, -1.87, 2.296], [-4.858, 0.935, 2.296], [-3.239, 3.74, 2.296], [-1.619, 0.935, 2.296], [-6.478, 0.0, 2.929], [-4.858, 2.805, 2.929], [-4.858, -2.805, 2.929], [-3.239, 0.0, 2.929], [-8.097, -2.805, 2.929], [0.0, 0.0, 2.929], [-6.478, -0.007, 4.892], [-4.858, 2.799, 4.892], [-4.858, -2.811, 4.893], [-3.237, -0.006, 4.894], [-8.095, -2.812, 4.893], [0.0, -0.004, 4.892], [-8.096, 0.929, 5.549], [-3.238, -1.876, 5.548], [-6.476, -1.875, 5.549], [-4.858, 0.93, 5.546], [-3.238, 3.735, 5.542], [-1.618, 0.93, 5.55], [-4.859, 0.923, 7.501], [-6.474, -1.879, 7.506], [-3.235, 3.731, 7.496], [-8.095, 0.921, 7.505], [-1.615, 0.924, 7.509], [-3.237, -1.885, 7.505], [-3.24, -0.012, 8.156], [-4.856, -2.817, 8.166], [-4.851, 2.795, 8.164], [-6.474, -0.009, 8.172], [-3.235, 5.595, 8.169], [-8.097, -2.811, 8.163], [-3.24, -0.017, 10.11], [-4.859, -2.836, 10.123], [-4.836, 2.788, 10.118], [-6.48, -0.012, 10.131], [-3.23, 5.595, 10.13], [-1.62, 2.788, 10.118], [-3.228, -1.893, 10.762], [-8.095, 0.916, 10.806], [-1.621, 0.917, 10.747], [-6.477, -1.889, 10.785], [-4.854, 0.922, 10.799], [-3.229, 3.727, 10.828], [-3.19, -1.913, 12.961], [-8.093, 0.91, 13.049], [-6.456, -1.891, 12.993], [-4.846, 0.889, 13.009], [-1.647, 0.895, 12.983], [-3.205, 3.719, 13.029], [-8.055, -4.453, 16.002], [-4.654, -1.322, 15.746], [-5.249, 3.838, 17.008], [-8.343, 1.299, 16.228], [-8.682, -1.661, 17.185], [-5.663, 0.754, 17.664], [-2.767, 1.11, 18.754], [-5.953, -2.337, 18.552], [-9.651, 0.243, 19.445], [-6.368, 3.614, 19.738], [-3.676, 3.196, 21.18], [-6.889, 0.843, 20.668], [-7.175, -2.225, 21.34], [-4.225, 0.012, 21.537]]}, "structure_relaxed_in_r2scan": {"lattice_angstrom": [[-3.239, 5.61, 0.0], [-6.478, -5.61, 0.0], [-5.473, -1.698, 37.774]], "species": ["Sn", "Sn", "Sn", "Sn", "Sn", "Zn", "Sn", "Zn", "O", "Zn", "O", "O", "O", "O", "O", "Zn", "Zn", "Zn", "Zn", "Zn", "O", "O", "O", "Zn", "Zn", "Zn", "O", "O", "O", "Zn", "Zn", "Zn", "Zn", "Zn", "Zn", "Zn", "O", "O", "O", "O", "O", "O", "Zn", "Zn", "Zn", "Zn", "Zn", "Zn", "O", "O", "O", "O", "O", "O", "Zn", "Zn", "Zn", "Zn", "Zn", "Zn", "O", "O", "O", "O", "O", "O", "Zn", "Zn", "Zn", "Zn", "Zn", "Zn", "O", "O", "O", "O", "O", "O", "Zn", "Zn", "Zn", "Zn", "Zn", "Zn", "O", "O", "O", "O", "O", "O", "Zn", "Zn", "Zn", "Zn", "Zn", "Zn", "O", "O", "O", "O", "O", "O", "Zn", "Zn", "Zn", "Zn", "Zn", "Zn", "O", "O", "O", "O", "O", "O", "Sn", "Sn", "Sn", "Sn", "Sn", "Sn", "Sn", "Sn", "Sn", "Sn", "Sn", "Sn", "Sn", "Sn", "Sn", "Sn", "Sn", "Sn", "Sn", "Sn"], "cartesian_positions_angstrom": [[-7.939, -2.592, -13.666], [-4.423, 2.596, -14.567], [-3.46, 5.389, -13.578], [-5.082, -0.849, -13.201], [-7.029, 1.835, -13.271], [-2.776, 0.636, -13.238], [-4.847, 2.789, -11.143], [-6.495, -0.04, -10.862], [-1.648, 0.892, -10.147], [-4.852, -2.855, -10.827], [-8.116, 0.869, -10.139], [-3.215, -1.889, -10.075], [-6.476, -1.922, -10.171], [-3.236, 3.696, -10.098], [-4.889, 0.958, -10.064], [-0.016, -0.024, -10.85], [-1.609, 2.743, -10.919], [-3.297, -0.031, -10.82], [-8.11, 0.904, -8.157], [-6.486, -1.897, -8.182], [-3.246, -0.007, -7.503], [-0.016, -0.015, -7.515], [-1.617, 2.783, -7.52], [-4.874, 0.931, -8.087], [-3.238, -1.883, -8.092], [-3.241, 3.72, -8.119], [-4.869, -2.831, -7.528], [-6.493, -0.034, -7.52], [-4.86, 2.797, -7.477], [-1.63, 0.919, -8.171], [-6.489, -0.017, -5.538], [-4.861, 2.799, -5.504], [-4.868, -2.818, -5.544], [-3.242, -0.005, -5.525], [-8.097, -2.816, -5.542], [-0.007, -0.006, -5.539], [-8.102, 0.926, -4.908], [-3.252, -1.878, -4.906], [-6.481, -1.882, -4.906], [-4.87, 0.922, -4.906], [-3.235, 3.734, -4.905], [-1.623, 0.928, -4.904], [-8.097, 0.935, -2.929], [-3.239, -1.87, -2.929], [-6.478, -1.87, -2.929], [-4.858, 0.935, -2.929], [-3.239, 3.74, -2.929], [-1.619, 0.935, -2.929], [-6.478, 0.0, -2.296], [-4.858, 2.805, -2.296], [-4.858, -2.805, -2.296], [-3.239, 0.0, -2.296], [-8.097, -2.805, -2.296], [0.0, 0.0, -2.296], [-6.478, 0.0, -0.316], [-4.858, 2.805, -0.316], [-4.858, -2.805, -0.316], [-3.239, 0.0, -0.316], [-8.097, -2.805, -0.316], [0.0, 0.0, -0.316], [-8.097, 0.935, 0.316], [-3.239, -1.87, 0.316], [-6.478, -1.87, 0.316], [-4.858, 0.935, 0.316], [-3.239, 3.74, 0.316], [-1.619, 0.935, 0.316], [-8.097, 0.935, 2.296], [-3.239, -1.87, 2.296], [-6.478, -1.87, 2.296], [-4.858, 0.935, 2.296], [-3.239, 3.74, 2.296], [-1.619, 0.935, 2.296], [-6.478, 0.0, 2.929], [-4.858, 2.805, 2.929], [-4.858, -2.805, 2.929], [-3.239, 0.0, 2.929], [-8.097, -2.805, 2.929], [0.0, 0.0, 2.929], [-6.472, 0.0, 4.903], [-4.852, 2.806, 4.904], [-4.852, -2.804, 4.905], [-3.232, -0.001, 4.903], [-8.09, -2.804, 4.904], [0.007, 0.001, 4.905], [-8.089, 0.936, 5.534], [-3.232, -1.869, 5.533], [-6.47, -1.868, 5.532], [-4.852, 0.935, 5.528], [-3.232, 3.741, 5.53], [-1.613, 0.935, 5.529], [-4.845, 0.935, 7.5], [-6.462, -1.864, 7.506], [-3.222, 3.743, 7.505], [-8.079, 0.939, 7.509], [-1.604, 0.937, 7.504], [-3.224, -1.868, 7.508], [-3.226, 0.004, 8.138], [-4.844, -2.8, 8.139], [-4.842, 2.803, 8.13], [-6.46, 0.004, 8.148], [-3.223, 5.614, 8.131], [-8.079, -2.803, 8.131], [-3.221, 0.012, 10.106], [-4.843, -2.796, 10.111], [-4.82, 2.81, 10.1], [-6.454, 0.015, 10.121], [-3.212, 5.615, 10.105], [-1.6, 2.818, 10.103], [-3.207, -1.866, 10.731], [-8.075, 0.948, 10.75], [-1.596, 0.943, 10.738], [-6.46, -1.858, 10.763], [-4.832, 0.95, 10.784], [-3.214, 3.751, 10.733], [-3.209, -1.867, 12.952], [-8.082, 0.951, 13.006], [-6.442, -1.856, 12.992], [-4.809, 0.921, 13.012], [-1.597, 0.955, 12.974], [-3.186, 3.745, 13.025], [-7.999, -4.633, 16.185], [-4.374, -1.153, 15.933], [-5.24, 3.683, 17.522], [-8.2, 1.395, 16.176], [-9.089, -1.678, 16.156], [-5.797, 0.658, 17.849], [-2.785, 0.966, 18.905], [-6.652, -2.308, 17.864], [-9.803, 0.189, 20.352], [-6.101, 3.754, 20.372], [-3.529, 2.94, 21.607], [-6.958, 0.962, 20.704], [-7.056, -2.338, 20.89], [-4.536, -0.157, 22.103]]}}], "notes_on_the_results": {"notes": ["at electron barriers under 0.37 eV the Fermi level is inside r²SCAN's own conduction band, whose electrons may hold the barrier up", "in 1 of its 2 cells the two crystals have mixed, so the interface isn't abrupt: the barrier there is that of the mixed layer found, and not of the contact's own crystal and face, and the interface energy includes the heat of that reaction, as far as this thin cell and short search let it go", "in cell 2 the thin contact has sheared, changed its structure or lost its order, as most atoms in its middle have left its crystal's sites, and the interface energy includes what that gained"]}, "run_times": ["structure search with the learned potential PET-MAD, 5 runs (89 to 188 atoms): 377 to 855 s each on 16 vCPUs (AMD EPYC).", "r²SCAN relaxation in our DFT code, 2 runs (92 to 134 atoms): 129 to 220 s each on 16 vCPUs (Intel Xeon).", "r²SCAN single point in our DFT code (92 atoms): 305 s on 16 vCPUs (AMD EPYC).", "r²SCAN single point in our DFT code (134 atoms): 116 s on 16 vCPUs (AMD EPYC)."]}